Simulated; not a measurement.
{"formula": "Sc3Pt4Zn", "space_group": "P4/mmm", "property": "plasma frequency and Fermi velocity", "method": {"name": "r²SCAN", "program": "The DFT code and BoltzTraP2 26.3.1", "known_error": "In our tests on 28 metals, its plasma frequencies missed the measured ones by 13% in the median and were mostly too high, most of all in the magnets Fe and FeSn, at 1.7 and 2.6 times the measured."}, "notes": ["BoltzTraP2 interpolated the bands from 385 irreducible k-points. The sums over the Fermi surface are at 300 K, without spin–orbit coupling. The plasma frequency is Drude's, unscreened. All electrons are taken to have one mean free path λ, which isn't calculated. Correlations that make electrons heavier are left out."], "structure": {"cell": {"a": 3.367, "c": 11.837}, "sites": [["Sc", "1a", 0, 0, 0], ["Sc", "2g", 0, 0, 0.2624], ["Pt", "2h", 0.5, 0.5, 0.1286], ["Pt", "2h", 0.5, 0.5, 0.3842], ["Zn", "1b", 0, 0, 0.5]], "relaxed_in": "r²SCAN", "starting_structure": "a calculated one from the Alexandria database"}, "values": {"plasma_frequency_eV": 5.6, "rms_fermi_velocity_1e5_m_per_s": 7.25, "resistivity_times_mean_free_path_1e-16_ohm_m2": 11.7, "lowest_plasma_frequency_eV": 2.74, "highest_plasma_frequency_eV": 6.58, "resistivity_times_mean_free_path_along_best_axis_1e-16_ohm_m2": 8.51, "resistivity_times_mean_free_path_along_worst_axis_1e-16_ohm_m2": 49.0}, "ground_state": {"method": "r²SCAN", "program": "dft", "energy_above_hull_meV_per_atom": 27, "magnetic_order": "none"}, "notes_on_the_results": {"notes": ["The plasma frequency is 6.58 eV in the ab plane and 2.74 along c, with a root mean square of 5.60. On their own k-mesh, these sums have 0.38 states per eV and atom at the Fermi level.", "The resistivity times λ is 8.51 × 10⁻¹⁶ Ω m² in the ab plane and 49.0 along c, with a harmonic mean of 11.7."]}, "run_times": {"this_property": ["r²SCAN single point with band energies, 2 runs (8 atoms, 324 k-points): 15 s (bands at 162 k-points) and 17 s (bands at 72 k-points) on 4 vCPUs (AMD EPYC).", "r²SCAN single point with band energies, 3 runs (8 atoms, 324 k-points): from 9 s (bands at 320 k-points) to 10 s (bands at 385 k-points) on 16 vCPUs (AMD EPYC), summing to 29 s.", "BoltzTraP2, band interpolation and Boltzmann transport, 3 runs (8 atoms, 5 bands): from 10 s (72 irreducible k-points) to 11 s (385 irreducible k-points) on 4 vCPUs (Intel Xeon), summing to 32 s.", "Together these used 12 vCPU-minutes."]}}